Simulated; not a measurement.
{"formula": "ZnAlON", "space_group": "Pmc2_1", "property": "elastic stiffness", "method": {"name": "r²SCAN, from the stresses under strains of about 1% with the atoms relaxed, at 0 K", "program": "dft", "known_error": "In our tests of r²SCAN on semiconductors and insulators without moments, the bulk modulus was typically 6% from the measured one (167 crystals), and the shear modulus 4%, mostly too high (57)."}, "notes": ["The constants are the independent ones, in Voigt's notation, with x along a and y in the plane of a and b.", "The first three moduli are a polycrystal's, as Hill's means of Reuss's and Voigt's bounds, and they give the sound speeds and the Debye temperature. The hydrostatic bulk modulus is a single crystal's, in the limit of zero pressure. The minimum conductivity is Cahill's estimate of what vibrations alone would carry in the same solid fully disordered, at high temperature, and isn't the crystal's.", "An elastically stable crystal can still have unstable vibrations.", "The remaining notes are on the crystal's structure and ground state.", "The gap of an oxide of Zn, Cd, In or tetravalent Sn in r²SCAN is often half the real one."], "structure": {"cell": {"a": 3.161, "b": 5.446, "c": 5.157}, "sites": [["Zn", "2a", 0, 0.1806, 0], ["Al", "2b", 0.5, 0.3437, 0.4848], ["O", "2a", 0, 0.1888, 0.5871], ["N", "2b", 0.5, 0.347, 0.1282]], "relaxed_in": "r²SCAN", "starting_structure": "a calculated one from the Open Quantum Materials Database"}, "values": {"bulk_modulus_GPa": 162, "shear_modulus_GPa": 72.6, "young_modulus_GPa": 190, "poisson_ratio": 0.31, "elastically_stable": true, "elastic_constants_GPa": {"C11": 298, "C12": 126, "C13": 98.5, "C22": 264, "C23": 83.9, "C33": 286, "C44": 48.4, "C55": 70.2, "C66": 75.2}, "density_g_per_cm3": 4.58, "hydrostatic_bulk_modulus_GPa": 162, "bulk_modulus_bounds_GPa": [162, 163], "shear_modulus_bounds_GPa": [70.5, 74.8], "universal_anisotropy_index": 0.31, "bulk_over_shear_modulus": 2.23, "young_moduli_along_x_y_z_GPa": [225, 204, 245], "linear_compressibilities_along_x_y_z_per_TPa": [1.65, 2.28, 2.26], "longitudinal_sound_speed_km_per_s": 7.52, "transverse_sound_speed_km_per_s": 3.98, "mean_sound_speed_km_per_s": 4.45, "debye_temperature_K": 594, "minimum_lattice_thermal_conductivity_W_per_m_K": 1.7}, "ground_state": {"method": "r²SCAN", "program": "dft", "energy_above_hull_meV_per_atom": 59, "magnetic_order": "none"}, "notes_on_the_results": {"notes": ["The remaining notes are on the crystal's structure and ground state.", "The crystal lies 59 meV per atom above another structure of this formula, one from OQMD in space group Pmc2_1 too but with its atoms arranged differently."]}, "run_times": {"this_property": ["r²SCAN relaxation in a fixed cell for the elastic constants, 7 runs (8 atoms, 192 k-points): from 9 s (1 step) to 25 s (5 steps) on 4 vCPUs (AMD EPYC), summing to 2.3 min."]}}